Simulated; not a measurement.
{"formula": "CaAu2Ga5", "space_group": "C2/m", "property": "relaxed structure and formation energy", "method": {"name": "r²SCAN", "program": "our DFT code", "known_error": "On alloys and other crystals with few anions or none in our tests, it missed measured formation enthalpies by 0.05 eV per atom and volumes by 1.5% on average. Its competing phases and elements may have used any of our builds. Put on one zero, their energies agreed within 0.13 meV per atom in nine of ten, but about one magnetic run in fifty ended in another state."}, "notes": ["The values with spin–orbit coupling rest on a further run, with no atom moved. All the others leave it out. In our tests on six compounds, our DFT code and VASP differed by 0.01 eV per atom on average in the coupling's effect on the formation energy.", "The hull is built from a list of measured and predicted phases of these elements, in the same method. Most of those were relaxed by a learned potential and then loosely by DFT, which in a few left the potential's cell as it was.", "In our tests the cohesive energies of 22 transition metals missed by 0.4 eV per atom on average, and a compound carries its elements' errors in proportion.", "The states at the Fermi level are averaged over about 0.1 eV.", "A label such as Ga1 counts that element's sites, in the structure's order.", "The formation energy is relative to fcc Ca, fcc Au and α-Ga.", "Our list of phases has no other structure of this formula, so none was compared."], "values": {"formation_energy_eV_per_atom": -0.355, "energy_above_hull_meV_per_atom": 79, "cohesive_energy_eV_per_atom": 3.25, "band_gap_eV": 0.0, "states_at_fermi_level_per_eV_per_atom": 0.34, "unenhanced_sommerfeld_coefficient_mJ_per_K2_per_mol_of_atoms": 0.8, "density_g_per_cm3": 8.47, "volume_Å3_per_atom": 19.18, "magnetic_order": "none", "formation_energy_with_spin_orbit_eV_per_atom": -0.369, "band_gap_with_spin_orbit_eV": 0.0, "states_at_fermi_level_with_spin_orbit_per_eV_per_atom": 0.33, "dimensions_of_bonding": 3, "is_polar": false, "nearest_neighbours_Å": {"Au–Ga": 2.55, "Ca–Au": 3.15}, "neighbours": {"Ca": "4 Au (2 at 3.15 and 2 at 3.17 Å) and 8 Ga (4 at 3.32 and 4 at 3.46 Å)", "Au": "7 Ga at 2.55 to 2.85 Å and 2 Ca at 3.15 and 3.17 Å", "Ga1": "2 Au at 2.62 Å and 8 Ga (4 at 2.76 and 4 at 2.92 Å)", "Ga2": "3 Au (1 at 2.55, 1 at 2.71 and 1 at 2.85 Å), 6 Ga at 2.75 to 3.22 Å and 2 Ca at 3.32 and 3.46 Å"}, "lowest_mixture_of_other_formulas": [{"formula": "CaAuGa3", "space_group": "Cmcm", "share_of_atoms": 0.625, "formation_energy_eV_per_atom": -0.56, "structure_is_by_analogy": true}, {"formula": "AuGa2", "space_group": "Fm-3m", "share_of_atoms": 0.375, "formation_energy_eV_per_atom": -0.225, "structure_is_from": "the Materials Project"}], "energy_above_that_mixture_meV_per_atom": 79}, "structure": {"cell": {"a": 10.707, "b": 7.482, "c": 4.084, "beta": 110.25}, "sites": [["Ca", "2a", 0, 0, 0], ["Au", "4i", 0.2401, 0, 0.7127], ["Ga", "2b", 0, 0.5, 0], ["Ga", "8j", 0.1364, 0.3111, 0.6514]], "relaxed_in": "r²SCAN", "before_relaxation": {"source": "a guess, made by putting other elements into a known structure and scaling its cell", "space_group": "C2/m", "cell": {"a": 10.924, "b": 7.489, "c": 4.172, "beta": 111.12}, "sites": [["Ca", "2a", 0, 0, 0], ["Au", "4i", 0.253, 0, 0.7471], ["Ga", "2b", 0, 0.5, 0], ["Ga", "8j", 0.1477, 0.3066, 0.6525]]}}, "notes_on_the_results": {"notes": ["DFT reaches this structure both by itself and after a learned potential has taken the relaxation's first steps. No distortion of lower symmetry was looked for, except any that an order of spins or orbitals brings, so the crystal may be unstable against one.", "No moments survive from a start with parallel spins."]}, "run_times": {"relaxation_and_ground_state": ["The learned potential PET-MAD, first guess at the structure, which DFT may not use (8 atoms): 10 s on 4 vCPUs (Intel Xeon).", "Our DFT code, r²SCAN single point, 3 runs (8 atoms): from 12 s (252 k-points, light settings) to 15 s (60 k-points, spin-polarised) on 4 vCPUs (AMD EPYC), summing to 42 s.", "Our DFT code, r²SCAN single point (8 atoms, 252 k-points, spin-polarised, light settings): 9 s on 16 vCPUs (AMD EPYC).", "Our DFT code, r²SCAN relaxation, 2 runs (8 atoms): 19 s (288 k-points, 10 steps) and 22 s (576 k-points, 8 steps) on 16 vCPUs (AMD EPYC).", "Our DFT code, r²SCAN relaxation (8 atoms, 96 k-points, 6 steps): 20 s on 4 vCPUs (AMD EPYC).", "Our DFT code, r²SCAN single point with band energies (8 atoms, 288 k-points, bands at 369 k-points): 14 s on 16 vCPUs (AMD EPYC).", "Our DFT code, r²SCAN single point with density of states (8 atoms, 135 k-points, 1,080-point k-mesh for the density of states): 13 s on 16 vCPUs (AMD EPYC).", "Our DFT code, r²SCAN+SOC single point with density of states (8 atoms, 135 k-points, 1,080-point k-mesh for the density of states): 35 s on 16 vCPUs (AMD EPYC).", "Together these used 35 vCPU-minutes."]}}